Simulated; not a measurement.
{"formula": "TbFeO3", "space_group": "Pnma", "property": "relaxed structure and formation energy", "method": {"name": "r²SCAN+U (U = 2.5 eV on Fe)", "program": "our DFT code", "known_error": "On oxides and halides with a U in our tests, it missed measured formation enthalpies by 0.03 eV per atom and volumes by 1% on average. Its competing phases and elements may have used one too. Put on one zero, their energies agreed within 0.13 meV per atom in nine of ten, but about one magnetic run in fifty ended in another state."}, "notes": ["A learned potential took the relaxation's first steps, and DFT finished it. No distortion of lower symmetry was looked for, except any that an order of spins or orbitals brings, so the crystal may be unstable against one.", "The hull is built from a list of measured and predicted phases of these elements, in the same method. Most of those were relaxed by a learned potential and then loosely by DFT, which in a few left the potential's cell as it was.", "The energies of the metals with a U, and of O₂, F₂ and Cl₂, each have a shift that is fitted to measured formation enthalpies.", "A label such as O1 counts that element's sites, in the structure's order.", "The formation energy is relative to hcp Tb (taken without spin, though weak 5d moments would lower that metal by about 20 meV per atom in r²SCAN with 4f frozen), Fe's fitted energy and O₂'s fitted energy.", "Tb is calculated as trivalent, with its 4f electrons held in the core, so their moment and levels are left out. Its PAW file is pslibrary's, regenerated with an added f projector that was set by agreement with VASP.", "Holding 4f in the core leaves false steps in formation energy from one lanthanide to the next. In our tests against measurement, and relative to La₂O₃, the sesquioxides in plain r²SCAN are bound too weakly by 0.4 eV for each Pr, 0.25 for Nd and 0.1 for Sm, and too strongly by up to 0.1 for Tb to Er and 0.2 for Tm. Gd's and Lu's, with 4f in the valence, are 0.15 and 0.2 too weak on that scale. The steps are smaller in alloys. The energy above the hull mostly cancels these steps. A frozen 4f shell overstates the lanthanides' contraction. In our r²SCAN tests against measured cells, insulators' volumes were typically 2% too large with Pr or Nd and 1 to 2% too small with Dy to Tm, against 0.5% too large with Y, La or Lu. Tb's filled 4f level can really lie above the anions' bands, and narrow the gap greatly. Tb₂O₃'s measured optical gap is 3.8 eV (quoted by Gillen et al., arXiv:1208.0503), while in our test HSE06 gave 5.1 with Tb's 4f shell frozen.", "In our tests on oxides, the gap in r²SCAN with a U missed measured ones by 0.5 eV on average, and was about as often too wide as too narrow.", "r²SCAN+U can choose the wrong magnetic order, or give one to a crystal that really has none."], "caution": "Some of these results are doubtful; see the notes after them.", "structure": {"cell": {"a": 5.61, "b": 7.638, "c": 5.297}, "sites": [["Tb", "4c", 0.0681, 0.25, 0.4812], ["Fe", "4a", 0, 0, 0], ["O", "4c", 0.462, 0.25, 0.6096], ["O", "8d", 0.1967, 0.5566, 0.6942]], "relaxed_in": "r²SCAN+U (U = 2.5 eV on Fe)", "before_relaxation": {"source": "a measured one from the Crystallography Open Database", "space_group": "Pnma", "cell": {"a": 5.602, "b": 7.635, "c": 5.326}, "sites": [["Tb", "4c", 0.066, 0.25, 0.4815], ["Fe", "4a", 0, 0, 0], ["O", "4c", 0.458, 0.25, 0.61], ["O", "8d", 0.194, 0.553, 0.692]]}}, "values": {"formation_energy_eV_per_atom": -2.888, "energy_above_hull_meV_per_atom": 0, "band_gap_eV": 2.68, "gap_is_direct": true, "least_direct_gap_eV": 2.68, "density_g_per_cm3": 7.69, "volume_Å3_per_atom": 11.35, "magnetic_order_without_4f_moments": "antiferromagnetic", "kind_of_order_is_decided_in_this_method": true, "net_moment_without_4f_moments_μB_per_formula_unit": 0.0, "dimensions_of_bonding": 3, "is_polar": false, "nearest_neighbours_Å": {"Fe–O": 2.01, "Tb–O": 2.25}, "neighbours": {"Tb": "8 O at 2.25 to 2.70 Å [1 more O at 3.19 Å]", "Fe": "6 O (4 at 2.01 and 2 at 2.03 Å) [FeO₆ octahedron]", "O1": "2 Fe at 2.01 Å (144° apart) and 2 Tb at 2.25 and 2.31 Å", "O2": "2 Fe at 2.01 and 2.03 Å (145° apart) and 3 Tb (1 at 2.29, 1 at 2.50 and 1 at 2.70 Å)"}, "shortest_distances_of_other_pairs_Å": {"Tb–Fe": 3.09, "Tb–Tb": 3.72, "Fe–Fe": 3.82}, "lowest_mixture_of_other_formulas": [{"formula": "Tb3Fe5O12", "space_group": "Ia-3d", "share_of_atoms": 0.8, "formation_energy_eV_per_atom": -2.596, "structure_is_from": "the Materials Project"}, {"formula": "Tb2O3", "space_group": "Ia-3", "share_of_atoms": 0.2, "formation_energy_eV_per_atom": -3.96, "structure_is_from": "the Materials Project"}], "energy_above_that_mixture_meV_per_atom": -19}, "measured": ["Measured at an unlisted temperature: a = 5.602 Å, b = 7.635 Å and c = 5.326 Å (Bertaut et al., Solid State Communications, 1967; COD 1008091). The relaxed volume is 0.4% smaller. In the measured cell, the relaxed fractional coordinates put every atom within 0.04 Å of its measured place.", "The measured magnetic order of its Tb atoms is antiferromagnetic, with Fe in a G-type pattern and Tb also antiferromagnetic, by neutron diffraction, on a single crystal (Artyukhin et al., arXiv:1103.4275, 2011). The calculation holds the 4f electrons of Tb in the core, and so leaves out their moments.", "The measured bulk modulus is 181 ± 9 GPa, by x-ray diffraction under pressure, on a powder (Vilarinho et al., arXiv:1901.06119, 2019).", "The measured slope of the bulk modulus with pressure is 4 ± 0.6, by x-ray diffraction under pressure, on a powder (Vilarinho et al., arXiv:1901.06119, 2019).", "The measured static permittivity is 20.5, along a, at room temperature, by infrared reflectivity, on a single crystal (Dubrovin et al., arXiv:2410.11780, 2024). In this crystal's measurements the axes have been renamed where needed, so that they should be the calculated cell's. The papers may name them otherwise.", "The measured static permittivity is 22.6, along b, at room temperature, by infrared reflectivity, on a single crystal (Dubrovin et al., arXiv:2410.11780, 2024). In this crystal's measurements the axes have been renamed where needed, so that they should be the calculated cell's. The papers may name them otherwise.", "The measured static permittivity is 21.7, along c, at room temperature, by infrared reflectivity, on a single crystal (Dubrovin et al., arXiv:2410.11780, 2024). In this crystal's measurements the axes have been renamed where needed, so that they should be the calculated cell's. The papers may name them otherwise.", "The measured electronic permittivity is 4.82, along a, at room temperature, by infrared reflectivity, on a single crystal (Dubrovin et al., arXiv:2410.11780, 2024). In this crystal's measurements the axes have been renamed where needed, so that they should be the calculated cell's. The papers may name them otherwise.", "The measured electronic permittivity is 4.79, along b, at room temperature, by infrared reflectivity, on a single crystal (Dubrovin et al., arXiv:2410.11780, 2024). In this crystal's measurements the axes have been renamed where needed, so that they should be the calculated cell's. The papers may name them otherwise.", "The measured electronic permittivity is 4.81, along c, at room temperature, by infrared reflectivity, on a single crystal (Dubrovin et al., arXiv:2410.11780, 2024). In this crystal's measurements the axes have been renamed where needed, so that they should be the calculated cell's. The papers may name them otherwise.", "A real order can be non-collinear, or repeat over a longer distance than any of the few arrangements that are calculated.", "Measured: density 7.657 g/cm³ (single crystal, X-ray density, X-ray diffraction).", "Measured: formation enthalpy -1384 kJ/mol, or -2.869 eV/atom (compiled experimental thermochemistry).", "Measured: formation enthalpy -1372 kJ/mol, or -2.845 eV/atom (298.15 K, solid-state electrochemical cells and DSC).", "Measured: formation enthalpy -1372 kJ/mol (298.15 K, solid-state electrochemical cells and DSC).", "Measured: volume 11.39 Å³/atom (diffraction)."], "notes_on_the_results": {"notes": ["Through its 8 O, Tb shares faces with 2 Fe, edges with 4 Tb and 4 Fe, and corners with 6 Tb and 2 Fe. Through its 6 O, Fe shares faces with 2 Tb, edges with 4 Tb, and corners with 2 Tb and 6 Fe (Fe–O–Fe 144 to 145°).", "Another structure of this formula, one built by analogy in space group P6_3cm, lies 40 meV per atom above the crystal.", "Not all of this formula's structures in our list were calculated, and another may lie nearer to the crystal in energy than the one that is 40 meV per atom higher.", "The relaxed crystal is itself among the listed phases, one from the Materials Project, and the Materials Project or the COD lists a sample in its space group.", "Occupations of the d shells' natural orbitals, out of 1 for each spin, with U = 2.5 eV on Fe: Fe, majority 1.00 × 3, 0.99 × 2 and minority 0.28, 0.27, 0.10, 0.09 × 2.", "The band gap is direct, at the zone-boundary point k = (0, 0.5, 0.5). Here k is in the reciprocal axes of the conventional cell."]}, "run_times": {"relaxation_and_ground_state": ["The learned potential PET-OMat, first guess at the structure, which DFT may not use (20 atoms): 7 s on 4 vCPUs (AMD EPYC).", "Our DFT code, r²SCAN+U single point, 18 runs: from 14 s (20 atoms, 36 k-points, light settings) to 93 s (40 atoms, 18 k-points, spin-polarised, light settings) on 4 vCPUs, summing to 8.7 min.", "Our DFT code, r²SCAN+U single point, 13 runs (spin-polarised): from 9 s (20 atoms, 36 k-points, light settings) to 26 s (20 atoms, 180 k-points) on 16 vCPUs (AMD EPYC), summing to 3.9 min.", "Our DFT code, r²SCAN+U relaxation, 2 runs (20 atoms, 36 k-points, spin-polarised, 6 steps): 22 to 30 s each on 4 vCPUs.", "Our DFT code, r²SCAN+U relaxation (20 atoms, 200 k-points, spin-polarised, 11 steps): 1.8 min on 16 vCPUs (AMD EPYC).", "Our DFT code, r²SCAN+U search for the lowest filling of the orbitals (20 atoms, 18 k-points, spin-polarised, light settings): 44 s on 4 vCPUs (Intel Xeon 6975P-C).", "Our DFT code, r²SCAN+U single point with band energies, 2 runs (20 atoms, 180 k-points, spin-polarised): 1.7 min (bands at 5 k-points) and 2.2 min (bands at 102 k-points) on 4 vCPUs (Intel Xeon Platinum 8375C).", "Together these used 2.5 vCPU-hours."]}}